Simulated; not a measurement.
{"formula": "Y4GePTe2", "space_group": "P2/m", "property": "Bader charges", "method": {"name": "r²SCAN+rVV10, with Bader's analysis of the density", "program": "our DFT code", "known_error": "In our tests on over 100 crystals, our DFT code's and VASP's mean charges of an element differed by 0.01 e in the median, and by about 0.3 e at most, in perchlorates, where our DFT code's match a calculation with all the electrons."}, "notes": ["A Bader charge is not an oxidation state: in a salt it's usually smaller, and in an alloy it also counts how the atoms share the space.", "Our own script averages the atoms' charges, and gives any maximum of the density on a bond between two like atoms of a non-metal or metalloid to those atoms.", "Electrons between the atoms, as in an electride, count as an atom's unless the density has a maximum there.", "The values leave out spin–orbit coupling."], "structure": {"cell": {"a": 7.228, "b": 4.176, "c": 7.434, "beta": 109.02}, "sites": [["Y", "2m", 0.2621, 0, 0.785], ["Y", "2n", 0.2407, 0.5, 0.2178], ["Ge", "1a", 0, 0, 0], ["P", "1e", 0.5, 0.5, 0], ["Te", "1f", 0, 0.5, 0.5], ["Te", "1g", 0.5, 0, 0.5]], "relaxed_in": "r²SCAN+rVV10", "starting_structure": "a calculated one from the Alexandria database"}, "values": {"mean_charges_e": {"Y": 1.75, "Ge": -2.14, "P": -2.02, "Te": -1.41}, "mean_basin_volumes_Å3": {"Y": 16.2, "Ge": 34.8, "P": 32.5, "Te": 39.9}}, "ground_state": {"method": "r²SCAN+rVV10", "program": "our DFT code", "energy_above_hull_meV_per_atom": 3, "magnetic_order": "none"}, "run_times": {"this_property": ["Our DFT code, r²SCAN+rVV10 single point with Bader charges (8 atoms, 420 k-points): 14 s on 16 vCPUs (AMD EPYC)."]}}